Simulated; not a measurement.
{"formula": "InN", "space_group": "P6_3mc", "property": "sound speeds, the Debye temperature, and rough estimates of the thermal conductivity", "method": {"name": "Christoffel's equation for sound, starting from the crystal as relaxed in r²SCAN+rVV10", "program": "dft", "run_in": "r²SCAN+rVV10", "by_quantity": ["Debye temperature, longitudinal speed of sound, transverse speed of sound: r²SCAN+rVV10, from the elastic constants"], "in_general": "The elastic constants, from strained cells in the ground state's own method, give the speeds and the Debye temperature. Cahill's model gives the conductivity of a glass, and Slack's formula a rough one for the crystal, with no scattering calculated and the anharmonicity guessed from Poisson's ratio. In our test on 51 measured crystals, with r²SCAN's elastic constants, Slack's was typically off by a factor of 2.6, either way. The ground state's own program gives the stresses. Our own scripts fit the elastic constants to them, and apply the published formulas."}, "values": {"longitudinal_sound_speed_of_a_polycrystal_in_km/s": 5.61, "shear_sound_speed_of_a_polycrystal_in_km/s": 2.83, "Debye_mean_of_the_sound_speeds_in_km/s": 3.17, "highest_sound_speed_in_any_direction_in_km/s": 5.76, "lowest_sound_speed_in_any_direction_in_km/s": 2.68, "acoustic_impedance_of_a_polycrystal_in_MRayl": 38.8, "Debye_temperature_from_the_elastic_constants_in_K": 379, "least_lattice_thermal_conductivity_at_300_K_by_Cahill's_model_in_W/(m_K)": 0.9, "lattice_thermal_conductivity_at_300_K_by_Slack's_formula_in_W/(m_K)": null}, "structure": {"cell": {"a": 3.538, "c": 5.706}, "sites": [["In", "2b", "1/3", "2/3", 0], ["N", "2b", "1/3", "2/3", 0.3794]], "relaxed_in": "r²SCAN+rVV10", "starting_structure": "a measured one from the Crystallography Open Database"}, "notes_on_the_results": {"notes": ["Sound, from the elastic constants by the DFT code's r²SCAN+rVV10: in a polycrystal 5.61 km/s lengthwise and 2.83 in shear, from a bulk modulus of 144 GPa, a shear modulus of 55.6 GPa and a density of 6.92 g/cm³. Its acoustic impedance is 38.8 MRayl.", "The three waves' speeds in km/s are 5.71, 2.83 and 2.68 along a; 5.76, 2.68 and 2.68 along c. Over all directions they range from 2.68 to 5.76.", "Debye temperature: 379 K, from a mean speed of 3.17 km/s, which is over the single crystal's directions and weights the slowest waves most.", "Cahill's model gives 0.90 W/(m K) at 300 K for the conductivity that its lattice would have as a glass, which is roughly the least that it could have.", "In r²SCAN+rVV10 it is a metal, whose electrons carry and scatter heat, so Slack's estimate is left out."]}, "run_times": {"this_calculation": ["r²SCAN+rVV10 relaxation in a fixed cell for the elastic constants, 4 runs (4 atoms, 5,733 k-points): from 39 s (3 steps) to 84 s (5 steps) on 16 vCPUs (Intel Xeon), summing to 4.0 min."]}}